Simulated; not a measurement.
{"material": "Cr(110) on YPO₄(100) (zircon structure)", "family": "metal films on oxides and halides", "design": {"metal": "Cr(110)", "substrate": "YPO4(100)"}, "interface": "Cr(110) on YPO₄(100) (zircon structure)", "metal_structure": "bcc", "model": "A clean film on a clean face, at 0 K. It is strained to a common cell with at least six of its atoms to a layer, and never to a smaller one or a multiple of that, even where the two lattices match, so it usually meets the face at many different sites. The work of adhesion is the work to part them, or twice the metal's surface energy if that is less. The contact angle follows from it by the Young–Dupré equation.", "method": "r²SCAN+rVV10 with PAW at 450 eV, in our DFT code. The learned potential PET-MAD searched for the face's reconstruction and the film's placing, and DFT relaxed the lowest that it found, with the ceramic's lower half held and the film's outer layers rigid. There is no dipole correction. Each material's crystal and surface energy, and an insulator's band edges, were calculated once beforehand, and aren't among this design's timed runs.", "check_against_measurements": {"summary": "The work of adhesion was compared with published wetting, mostly read at second hand (Harding 1970, Ogino 1973, Li 1992, Gladkikh 2015, and others). Nearly all is of liquid drops, whose works were divided by 0.78, the median ratio of the liquids' measured tensions to the calculated surface energies. On 46 pairs, changes were 0.73 J/m² off, against 0.84 for predicting none, but changes of substrate alone were no better than predicting none, and Fe, Co and Ni on silica came out about 1 J/m² too low. So the least change is supported only for a change of metal. A single contact angle, fitted to all pairs, does better, at 0.60. Pairs that reacted in the laboratory were left out, though some are allowed here, such as Ti on MgO. The angle was not scored, and the height and the barrier are unchecked. Three pairs that were found later, on Y₂O₃ and BaTiO₃, were missed by 0.4 to 0.6 J/m², and leave those figures nearly as they are. Only 16 of the listed crystals were compared, so the rest are unchecked, as are films of Sb, Bi and compounds.", "properties": {"work of adhesion": {"bar": "missed, with an error in a change of 0.73 J/m² where at most 0.45 was allowed, and 73% of signs right where 80% were needed", "least_change_taken_as_resolved": "0.8 J/m²"}}, "failed": {"a work of adhesion's change between two substrates": "an error in a change of 0.68 J/m², against a bar of 0.45 and 0.60 for predicting no change"}}, "warnings": ["This method makes chromium far too magnetic, with 2.4 to 2.8 μB inside test films and a lattice constant of 2.945 Å in our DFT code, and 2.7 μB and 2.950 Å for the crystal in VASP, against a measured 0.62 μB and 2.884 Å (as quoted by Harris-Lee et al. 2021, arXiv:2103.02532). Held nonmagnetic, in cells of other strains, its surface energy was a quarter higher, and its work to part about 0.1 J/m² higher on three oxides and 1.0 higher on one nitride. So its values needn't be real chromium's.", "The pair was screened for reactions by a potential with no spin, which can miss this metal's."], "work_of_adhesion_J_per_m2": 1.16, "work_to_part_J_per_m2": 1.16, "work_to_part_before_sides_relax_J_per_m2": 1.61, "work_to_part_by_PET_MAD_J_per_m2": 0.95, "given_back_as_sides_relax_J_per_m2": {"film": 0.04, "ceramic": 0.41}, "contact_angle_degrees": 129, "metal_surface_energy_J_per_m2": 3.13, "ceramic_surface_energy_mean_of_both_faces_J_per_m2": 0.93, "first_layer_above_highest_ceramic_atom_angstrom": 1.78, "first_layer_to_nearest_ceramic_atom": {"Cr–O": {"least_angstrom": 2.02, "mean_angstrom": 2.67, "film_atoms": 14, "film_atoms_near_the_least": 7, "near_means_within_angstrom": 0.35}, "Cr–P": {"least_angstrom": 3.27, "mean_angstrom": 3.63, "film_atoms": 14, "film_atoms_near_the_least": 8, "near_means_within_angstrom": 0.35}, "Cr–Y": {"least_angstrom": 3.18, "mean_angstrom": 3.62, "film_atoms": 14, "film_atoms_near_the_least": 4, "near_means_within_angstrom": 0.35}}, "in_the_top_angstrom_of_a_cell_of_the_bare_face": "2 O", "area_angstrom2": 82.8, "film_principal_strains": [0.0353, -0.0689], "angle_as_laid_between_film_shortest_in_plane_bond_and_face_shortest_repeat_degrees": 34.4, "k_mesh": [3, 3, 1], "electron_barrier_with_HSE06_edges_eV": 3.31, "ceramic_HSE06_gap_on_its_mesh_eV": 7.91, "barrier_range_over_the_middle_atoms_eV": 0.28, "barrier_definition": "The bulk's HSE06 conduction edge, lined up on the electrostatic potential at the slab's middle atoms, less the slab's r²SCAN+rVV10 Fermi level. The range is the span of those atoms' line-ups. That span is between single sites of a thin, relaxed slab, and isn't the mean's error. In 173 test designs the innermost atoms alone moved the mean by at most about 0.25 eV.", "bulk_HSE06_and_r2SCAN_edges_seconds_on_16_CPUs": 46, "crystals": ["YPO₄ is indexed in I41/amd, with a = 6.876 Å, c = 6.019 Å, as DFT relaxed it. It started from the Crystallography Open Database's entry 1530427, which PET-MAD relaxed first."], "structure_relaxed_by_PET_MAD": {"cell_angstrom": [[6.019, 6.876, 0.0], [-6.019, 6.876, 0.0], [0.0, 0.0, 28.029]], "elements": ["O", "O", "O", "O", "P", "P", "O", "O", "O", "O", "O", "O", "Y", "Y", "Y", "Y", "P", "P", "O", "O", "O", "O", "O", "O", "O", "O", "O", "O", "P", "P", "O", "O", "O", "O", "O", "O", "Y", "Y", "Y", "Y", "P", "P", "O", "O", "O", "O", "O", "O", "O", "O", "O", "O", "P", "P", "O", "O", "O", "O", "O", "O", "Y", "Y", "Y", "Y", "P", "P", "O", "O", "O", "O", "O", "O", "Cr", "Cr", "Cr", "Cr", "Cr", "Cr", "Cr", "Cr", "Cr", "Cr", "Cr", "Cr", "Cr", "Cr", "Cr", "Cr", "Cr", "Cr", "Cr", "Cr", "Cr", "Cr", "Cr", "Cr", "Cr", "Cr", "Cr", "Cr", "Cr", "Cr", "Cr", "Cr", "Cr", "Cr", "Cr", "Cr", "Cr", "Cr", "Cr", "Cr", "Cr", "Cr", "Cr", "Cr", "Cr", "Cr", "Cr", "Cr", "Cr", "Cr", "Cr", "Cr", "Cr", "Cr", "Cr", "Cr"], "positions_angstrom": [[-2.498, 10.314, 5.5], [-2.498, 3.437, 5.5], [-2.018, 6.876, 5.5], [4.0, 6.876, 5.5], [-1.488, 10.315, 6.621], [-1.488, 3.439, 6.621], [-4.031, 8.064, 6.608], [1.987, 8.064, 6.608], [-0.482, 9.127, 6.607], [-0.482, 2.251, 6.607], [-0.484, 11.503, 6.606], [-0.484, 4.627, 6.606], [1.598, 3.438, 6.745], [1.598, 10.315, 6.745], [5.924, 6.877, 6.743], [-0.094, 6.877, 6.743], [-3.027, 6.876, 6.622], [2.992, 6.876, 6.622], [1.987, 5.688, 6.609], [-4.032, 5.688, 6.609], [-2.133, 6.876, 7.91], [3.885, 6.876, 7.91], [-2.38, 10.314, 7.911], [-2.38, 3.438, 7.911], [-5.48, 6.876, 8.936], [0.538, 6.876, 8.936], [0.966, 3.439, 8.935], [0.966, 10.316, 8.935], [-4.514, 6.876, 10.14], [1.505, 6.876, 10.14], [-0.959, 11.52, 10.14], [-0.959, 4.644, 10.14], [2.463, 5.671, 10.14], [-3.556, 5.671, 10.14], [-3.556, 8.082, 10.14], [2.463, 8.082, 10.14], [-1.505, 6.876, 10.14], [4.514, 6.876, 10.14], [3.009, 3.438, 10.14], [-3.009, 3.438, 10.14], [0.0, 3.438, 10.14], [-0.0, 10.315, 10.14], [-0.959, 9.109, 10.14], [-0.959, 2.233, 10.14], [0.96, 3.422, 11.356], [0.947, 10.303, 11.368], [-5.46, 6.885, 11.368], [0.545, 6.893, 11.356], [-2.447, 10.284, 12.391], [-2.518, 3.437, 12.468], [-2.073, 6.889, 12.382], [4.021, 6.853, 12.463], [-1.473, 10.338, 13.562], [-1.439, 3.453, 13.545], [-3.953, 8.059, 13.656], [2.058, 8.071, 13.527], [-0.56, 9.107, 13.648], [-0.543, 2.216, 13.516], [-0.498, 11.518, 13.546], [-0.494, 4.641, 13.432], [1.526, 3.425, 13.618], [1.494, 10.292, 13.642], [6.031, 6.872, 13.634], [-0.025, 6.87, 13.602], [-3.039, 6.829, 13.56], [2.947, 6.83, 13.545], [1.994, 5.648, 13.425], [-4.013, 5.647, 13.542], [-2.067, 6.672, 14.754], [3.72, 6.732, 14.916], [-2.436, 10.496, 14.768], [-2.202, 3.533, 14.923], [6.581, 13.177, 16.712], [4.853, 9.324, 16.57], [9.149, 12.202, 16.5], [4.037, 14.345, 16.583], [2.303, 10.173, 16.581], [1.362, 15.192, 16.614], [5.827, 18.203, 16.626], [8.706, 14.676, 16.57], [6.981, 10.791, 16.721], [5.243, 6.974, 16.579], [6.174, 15.676, 16.622], [4.42, 11.785, 16.519], [3.51, 16.538, 16.587], [1.716, 12.669, 16.615], [7.426, 15.194, 18.483], [5.677, 11.255, 18.485], [9.996, 14.214, 18.489], [4.851, 16.179, 18.499], [3.137, 12.244, 18.429], [8.292, 10.264, 18.501], [0.55, 13.229, 18.494], [7.882, 12.733, 18.48], [6.135, 8.793, 18.494], [4.406, 18.629, 18.427], [5.272, 13.725, 18.5], [3.566, 9.779, 18.495], [2.695, 14.689, 18.496], [6.993, 17.64, 18.492], [6.564, 13.221, 20.446], [4.845, 9.292, 20.446], [9.144, 12.239, 20.446], [3.985, 14.204, 20.446], [2.265, 10.274, 20.446], [1.405, 15.186, 20.446], [5.704, 18.133, 20.446], [8.714, 14.695, 20.446], [6.994, 10.765, 20.446], [5.275, 6.836, 20.446], [6.134, 15.677, 20.446], [4.415, 11.748, 20.446], [3.555, 16.66, 20.446], [1.835, 12.73, 20.446], [7.424, 15.186, 22.529], [5.704, 11.257, 22.529], [10.004, 14.204, 22.529], [4.845, 16.168, 22.529], [3.125, 12.239, 22.529], [8.284, 10.274, 22.529], [0.546, 13.221, 22.529], [7.854, 12.73, 22.529], [6.134, 8.801, 22.529], [4.415, 18.624, 22.529], [5.275, 13.712, 22.529], [3.555, 9.783, 22.529], [2.695, 14.695, 22.529], [6.994, 17.642, 22.529]]}, "structure_relaxed_by_DFT": {"cell_angstrom": [[6.019, 6.876, 0.0], [-6.019, 6.876, 0.0], [0.0, 0.0, 28.029]], "elements": ["O", "O", "O", "O", "P", "P", "O", "O", "O", "O", "O", "O", "Y", "Y", "Y", "Y", "P", "P", "O", "O", "O", "O", "O", "O", "O", "O", "O", "O", "P", "P", "O", "O", "O", "O", "O", "O", "Y", "Y", "Y", "Y", "P", "P", "O", "O", "O", "O", "O", "O", "O", "O", "O", "O", "P", "P", "O", "O", "O", "O", "O", "O", "Y", "Y", "Y", "Y", "P", "P", "O", "O", "O", "O", "O", "O", "Cr", "Cr", "Cr", "Cr", "Cr", "Cr", "Cr", "Cr", "Cr", "Cr", "Cr", "Cr", "Cr", "Cr", "Cr", "Cr", "Cr", "Cr", "Cr", "Cr", "Cr", "Cr", "Cr", "Cr", "Cr", "Cr", "Cr", "Cr", "Cr", "Cr", "Cr", "Cr", "Cr", "Cr", "Cr", "Cr", "Cr", "Cr", "Cr", "Cr", "Cr", "Cr", "Cr", "Cr", "Cr", "Cr", "Cr", "Cr", "Cr", "Cr", "Cr", "Cr", "Cr", "Cr", "Cr", "Cr"], "positions_angstrom": [[-2.498, 10.314, 5.5], [-2.498, 3.437, 5.5], [-2.018, 6.876, 5.5], [4.0, 6.876, 5.5], [-1.488, 10.315, 6.621], [-1.488, 3.439, 6.621], [-4.031, 8.064, 6.608], [1.987, 8.064, 6.608], [-0.482, 9.127, 6.607], [-0.482, 2.251, 6.607], [-0.484, 11.503, 6.606], [-0.484, 4.627, 6.606], [1.598, 3.438, 6.745], [1.598, 10.315, 6.745], [5.924, 6.877, 6.743], [-0.094, 6.877, 6.743], [-3.027, 6.876, 6.622], [2.992, 6.876, 6.622], [1.987, 5.688, 6.609], [-4.032, 5.688, 6.609], [-2.133, 6.876, 7.91], [3.885, 6.876, 7.91], [-2.38, 10.314, 7.911], [-2.38, 3.438, 7.911], [-5.48, 6.876, 8.936], [0.538, 6.876, 8.936], [0.966, 3.439, 8.935], [0.966, 10.316, 8.935], [-4.514, 6.876, 10.14], [1.505, 6.876, 10.14], [-0.959, 11.52, 10.14], [-0.959, 4.644, 10.14], [2.463, 5.671, 10.14], [-3.556, 5.671, 10.14], [-3.556, 8.082, 10.14], [2.463, 8.082, 10.14], [-1.505, 6.876, 10.14], [4.514, 6.876, 10.14], [3.009, 3.438, 10.14], [-3.009, 3.438, 10.14], [0.0, 3.438, 10.14], [0.0, 10.315, 10.14], [-0.959, 9.109, 10.14], [-0.959, 2.233, 10.14], [0.96, 3.422, 11.344], [0.965, 10.308, 11.344], [-5.479, 6.882, 11.344], [0.544, 6.892, 11.343], [-2.481, 10.323, 12.351], [-2.512, 3.418, 12.442], [-2.037, 6.858, 12.345], [4.015, 6.884, 12.441], [-1.471, 10.338, 13.5], [-1.462, 3.464, 13.559], [-3.966, 8.07, 13.505], [2.059, 8.076, 13.562], [-0.552, 9.11, 13.506], [-0.557, 2.226, 13.566], [-0.502, 11.527, 13.472], [-0.503, 4.644, 13.431], [1.528, 3.432, 13.628], [1.498, 10.3, 13.617], [6.023, 6.879, 13.618], [-0.026, 6.87, 13.624], [-3.045, 6.844, 13.496], [2.963, 6.838, 13.555], [2.004, 5.658, 13.426], [-4.013, 5.653, 13.47], [-2.118, 6.745, 14.728], [3.78, 6.727, 14.891], [-2.395, 10.438, 14.737], [-2.279, 3.571, 14.895], [6.574, 13.208, 16.749], [4.856, 9.356, 16.681], [9.147, 12.197, 16.567], [4.012, 14.297, 16.627], [2.277, 10.25, 16.7], [1.369, 15.251, 16.687], [5.768, 18.126, 16.704], [8.718, 14.657, 16.678], [6.994, 10.806, 16.753], [5.279, 6.883, 16.709], [6.181, 15.641, 16.686], [4.425, 11.818, 16.584], [3.537, 16.596, 16.631], [1.785, 12.765, 16.703], [7.433, 15.198, 18.783], [5.699, 11.275, 18.791], [10.001, 14.211, 18.781], [4.845, 16.163, 18.768], [3.133, 12.265, 18.759], [8.302, 10.297, 18.774], [0.548, 13.24, 18.775], [7.869, 12.74, 18.789], [6.135, 8.817, 18.784], [4.416, 18.625, 18.758], [5.267, 13.718, 18.773], [3.565, 9.801, 18.781], [2.705, 14.727, 18.768], [7.002, 17.65, 18.774], [6.569, 13.235, 20.872], [4.849, 9.305, 20.872], [9.148, 12.252, 20.872], [3.989, 14.217, 20.872], [2.27, 10.288, 20.872], [1.41, 15.2, 20.872], [5.709, 18.146, 20.872], [8.718, 14.708, 20.872], [6.999, 10.779, 20.872], [5.279, 6.85, 20.872], [6.139, 15.691, 20.872], [4.419, 11.761, 20.872], [3.559, 16.673, 20.872], [1.84, 12.744, 20.872], [7.429, 15.2, 22.955], [5.709, 11.27, 22.955], [10.008, 14.217, 22.955], [4.849, 16.182, 22.955], [3.13, 12.252, 22.955], [8.288, 10.288, 22.955], [0.55, 13.235, 22.955], [7.859, 12.744, 22.955], [6.139, 8.814, 22.955], [4.419, 18.638, 22.955], [5.279, 13.726, 22.955], [3.559, 9.797, 22.955], [2.7, 14.708, 22.955], [6.999, 17.655, 22.955]]}, "run_times": ["search of a film's placings with PET-MAD (128 atoms): 109 s on 16 vCPUs (AMD EPYC).", "r²SCAN+rVV10 relaxation of a slab in our DFT code (128 atoms): 986 s on 60 vCPUs (Intel Xeon).", "r²SCAN+rVV10 relaxation of a slab in our DFT code, 5 runs (56 to 72 atoms): 40 to 207 s each on 16 vCPUs (AMD EPYC, Intel Xeon).", "r²SCAN+rVV10 levels of a slab in our DFT code (128 atoms): 86 s on 60 vCPUs (Intel Xeon)."]}